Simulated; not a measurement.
{"formula": "BaBi6O4(PO4)4", "space_group": "P-1", "property": "phonon spectrum", "method": {"name": "harmonic phonons by finite displacements in r²SCAN", "program": "The DFT code for the forces and phonopy 4.13 for the interpolation, with our own scripts for the force constants and sums", "known_error": "In our tests of r²SCAN on insulators without moments, the highest optical frequency at Γ, without any longitudinal shift, was typically 1.3% from the measured one (91 crystals) and the entropy at 298 K 1.2% (62), with nine in ten within about 6 and 4%, but one soft polar mode was 30% too low."}, "notes": ["The force constants are from frozen waves at 8 distinct wavevectors, on a superlattice that is at least 14 Å across.", "The LO–TO splitting is from Born charges and ε∞ found by perturbation theory with r²SCAN.", "The optical frequencies at Γ are without the shift of the longitudinal modes.", "The sums over the modes are given whether or not the crystal survives to each temperature, and leave out anharmonicity and thermal expansion.", "An instability between the calculated wavevectors could be missed, as could a weak one to a uniform strain.", "The Debye temperature is that of a Debye spectrum with the same mean frequency, and can lie far from the usual one, which rests on the sound waves.", "The dispersion's lines are in the reciprocal axes of the conventional cell, and run from Γ up to the wave that doubles the primitive cell. A point with * is interpolated, which is least sure for the lowest branches, and can make a real mode imaginary. At ζ = 0 the longitudinal modes have their shift for that direction. Only the lowest and the highest modes are listed, and … stands for the rest.", "Wavevectors q are in the reciprocal axes of the conventional cell.", "The vibrations are calculated without spin–orbit coupling, which can shift them with such heavy atoms.", "The remaining notes are on the crystal's structure and ground state.", "With spin–orbit coupling a gap in r²SCAN is usually too narrow, so it needn't be nearer the real one than the gap without."], "structure": {"cell": {"a": 7.075, "b": 7.676, "c": 9.205, "alpha": 107.59, "beta": 92.55, "gamma": 111.82}, "sites": [["Ba", "1a", 0, 0, 0], ["Bi", "2i", 0.2011, 0.6923, 0.6705], ["Bi", "2i", 0.3268, 0.1181, 0.5082], ["Bi", "2i", 0.4378, 0.7902, 0.0833], ["P", "2i", 0.0441, 0.2714, 0.7541], ["P", "2i", 0.3533, 0.408, 0.2632], ["O", "2i", 0.041, 0.7796, 0.4182], ["O", "2i", 0.1332, 0.8209, 0.1644], ["O", "2i", 0.1386, 0.2836, 0.2879], ["O", "2i", 0.1507, 0.5006, 0.8328], ["O", "2i", 0.1985, 0.1718, 0.7582], ["O", "2i", 0.3304, 0.902, 0.8994], ["O", "2i", 0.3634, 0.3384, 0.0897], ["O", "2i", 0.3925, 0.6314, 0.3204], ["O", "2i", 0.4411, 0.9676, 0.6326], ["O", "2i", 0.4828, 0.6243, 0.6434]], "relaxed_in": "r²SCAN", "starting_structure": "a measured one from the Crystallography Open Database"}, "values": {"has_imaginary_modes": false, "highest_frequency_cm-1": 1114, "optical_frequencies_at_gamma_cm-1": [36, 46, 58, 65, 67, 68, 78, 79, 80, 91, 92, 93, 97, 98, 109, 116, 117, 123, 126, 129, 132, 135, 138, 144, 147, 151, 157, 158, 170, 174, 178, 187, 191, 192, 205, 207, 217, 221, 239, 245, 254, 270, 286, 298, 312, 332, 349, 378, 381, 389, 394, 400, 415, 415, 434, 438, 452, 460, 474, 513, 514, 525, 527, 544, 544, 549, 551, 554, 561, 575, 579, 586, 588, 603, 927, 929, 957, 957, 964, 967, 976, 980, 985, 986, 1000, 1002, 1025, 1031, 1035, 1053], "highest_longitudinal_frequency_at_gamma_cm-1": 1113, "frequencies_at_zone_boundary_cm-1": {"q = (1/2, 1/2, 1/2)": [26, 47, 51, 54, 54, 60, 64, 64, 68, 81, 85, 87, 89, 90, 101, 103, 110, 116, 117, 120, 125, 128, 134, 135, 137, 141, 147, 154, 155, 163, 168, 171, 177, 181, 184, 204, 207, 213, 213, 231, 232, 238, 253, 258, 270, 286, 315, 322, 331, 355, 374, 381, 392, 399, 408, 420, 420, 429, 443, 451, 456, 480, 505, 521, 528, 532, 540, 547, 553, 555, 560, 564, 570, 579, 582, 594, 607, 926, 927, 954, 956, 964, 968, 979, 980, 989, 999, 1002, 1021, 1039, 1043, 1060, 1066], "q = (1/2, 1/2, 0)": [29, 32, 44, 47, 49, 61, 69, 71, 73, 81, 82, 86, 90, 91, 96, 107, 112, 114, 117, 119, 121, 123, 128, 131, 143, 149, 154, 155, 161, 163, 171, 173, 180, 181, 185, 199, 208, 208, 214, 230, 235, 244, 256, 264, 266, 290, 290, 317, 327, 363, 375, 382, 389, 392, 409, 413, 428, 433, 445, 446, 461, 488, 507, 512, 527, 532, 542, 543, 551, 556, 556, 566, 570, 584, 586, 591, 602, 926, 927, 954, 955, 966, 967, 982, 983, 990, 997, 1008, 1011, 1032, 1038, 1055, 1091], "q = (0, 1/2, 0)": [30, 36, 38, 46, 53, 58, 63, 72, 74, 77, 78, 79, 83, 84, 92, 103, 106, 110, 112, 114, 120, 127, 128, 134, 135, 140, 142, 148, 154, 156, 160, 174, 177, 181, 183, 191, 193, 210, 211, 228, 230, 231, 249, 259, 262, 287, 299, 311, 328, 355, 379, 381, 390, 398, 407, 415, 419, 429, 440, 460, 476, 485, 518, 525, 526, 533, 545, 546, 552, 554, 556, 562, 574, 578, 588, 597, 602, 927, 929, 956, 958, 963, 968, 974, 976, 985, 995, 999, 1002, 1014, 1036, 1054, 1113], "q = (0, 0, 1/2)": [30, 35, 45, 45, 52, 56, 63, 73, 75, 76, 80, 80, 85, 89, 90, 100, 104, 112, 117, 118, 124, 128, 135, 137, 139, 142, 145, 148, 152, 157, 162, 163, 176, 184, 189, 192, 201, 210, 212, 217, 227, 242, 252, 261, 267, 287, 318, 326, 344, 358, 377, 380, 385, 392, 393, 420, 421, 430, 451, 452, 454, 493, 506, 522, 526, 533, 543, 548, 553, 553, 556, 558, 572, 584, 585, 601, 601, 927, 928, 956, 959, 962, 967, 976, 976, 990, 1000, 1003, 1017, 1026, 1034, 1054, 1063], "q = (1/2, 0, 1/2)": [34, 37, 46, 53, 54, 60, 66, 68, 70, 78, 78, 84, 88, 91, 96, 102, 104, 108, 114, 120, 121, 123, 130, 140, 144, 147, 150, 155, 161, 164, 169, 172, 174, 183, 188, 200, 206, 208, 219, 230, 238, 243, 245, 257, 268, 282, 309, 319, 338, 376, 377, 380, 386, 392, 410, 419, 428, 435, 438, 444, 459, 475, 506, 519, 530, 543, 544, 545, 550, 550, 560, 562, 568, 576, 589, 595, 602, 927, 927, 954, 955, 964, 970, 982, 983, 995, 997, 1001, 1009, 1026, 1037, 1066, 1084], "q = (1/2, 0, 0)": [35, 36, 45, 56, 62, 64, 69, 71, 75, 76, 78, 80, 80, 92, 92, 104, 110, 111, 114, 115, 118, 121, 126, 137, 147, 149, 150, 153, 156, 166, 168, 168, 176, 184, 192, 194, 204, 215, 225, 226, 241, 243, 245, 258, 273, 289, 291, 315, 333, 372, 377, 391, 392, 398, 399, 416, 419, 428, 444, 446, 456, 489, 514, 520, 531, 539, 542, 547, 551, 552, 555, 566, 571, 579, 584, 589, 601, 926, 927, 954, 954, 969, 971, 980, 984, 994, 995, 1004, 1007, 1032, 1035, 1059, 1090], "q = (0, 1/2, 1/2)": [36, 38, 40, 47, 51, 52, 62, 68, 68, 74, 79, 80, 82, 86, 94, 100, 103, 108, 116, 118, 122, 128, 128, 130, 142, 142, 148, 153, 153, 160, 164, 175, 176, 181, 188, 192, 193, 204, 210, 216, 231, 239, 246, 262, 262, 285, 307, 309, 334, 351, 385, 386, 396, 399, 404, 416, 421, 432, 451, 462, 463, 477, 500, 522, 530, 531, 544, 547, 550, 552, 554, 561, 577, 580, 588, 601, 602, 927, 928, 957, 958, 962, 970, 977, 978, 980, 987, 999, 1005, 1031, 1034, 1071, 1076]}, "dispersion_cm-1": {"(ζ, 0, 0)": {"ζ = 0": [0, 0, 0, 36, 47, 58, 65, 68, 68, 78, 79, 84, 91, 92, 94, 97, 106, "…", 1015, 1025, 1035, 1053, 1094], "ζ = 1/4*": [23, 27, 40, 47, 55, 60, 64, 66, 71, 75, 76, 84, 86, 89, 99, "…", 1012, 1032, 1034, 1052, 1093], "ζ = 1/2": [35, 36, 45, 56, 62, 64, 69, 71, 75, 75, 78, 80, 80, 92, 92, "…", 1007, 1032, 1035, 1059, 1090]}, "(0, ζ, 0)": {"ζ = 0": [0, 0, 0, 36, 50, 58, 66, 68, 70, 78, 79, 80, 91, 92, 94, 97, 100, "…", 1003, 1025, 1034, 1053, 1114], "ζ = 1/4*": [23, 25, 34, 44, 53, 57, 63, 68, 69, 75, 82, 82, 86, 88, 91, "…", 1001, 1020, 1037, 1052, 1114], "ζ = 1/2": [30, 36, 37, 46, 53, 58, 63, 72, 74, 77, 78, 79, 83, 84, 92, "…", 1002, 1014, 1036, 1054, 1113]}, "(0, 0, ζ)": {"ζ = 0": [0, 0, 0, 36, 58, 61, 65, 68, 76, 78, 79, 85, 91, 92, 94, 97, 103, "…", 1022, 1025, 1031, 1053, 1066], "ζ = 1/4*": [22, 22, 33, 39, 55, 57, 63, 70, 76, 77, 81, 84, 86, 91, 93, "…", 1019, 1026, 1033, 1053, 1064], "ζ = 1/2": [30, 35, 45, 45, 52, 56, 63, 73, 75, 76, 80, 80, 85, 89, 90, "…", 1017, 1026, 1034, 1054, 1063]}}, "density_of_states": {"bin_width_cm-1": 100, "percent_of_modes": [16, 22, 11, 8, 9, 15, 1, 0, 0, 11, 6, 0]}, "mean_frequency_cm-1": 398, "mean_frequency_by_element_cm-1": {"Ba": 114, "Bi": 100, "P": 627, "O": 456}, "debye_temperature_of_the_mean_frequency_K": 763, "widest_gap_cm-1": 319, "branch_groups": [{"branches": 45, "range_cm-1": [0, 273], "kinetic_energy_percent": {"O": 46, "Bi": 39}}, {"branches": 32, "range_cm-1": [282, 607], "kinetic_energy_percent": {"O": 89, "P": 10}}, {"branches": 2, "range_cm-1": [926, 929], "kinetic_energy_percent": {"O": 98}}, {"branches": 14, "range_cm-1": [952, 1114], "kinetic_energy_percent": {"O": 63, "P": 37}}], "zero_point_energy_meV_per_atom": 74.0, "vibrational_free_energy_meV_per_atom": {"50 K": 73, "100 K": 71, "200 K": 58, "298 K": 38, "600 K": -57, "1000 K": -236}, "vibrational_entropy_J_per_K_mol_atoms": {"50 K": 2.9, "100 K": 7.7, "200 K": 16.1, "298 K": 22.7, "600 K": 37.0, "1000 K": 48.8}, "isochoric_heat_capacity_J_per_K_mol_atoms": {"50 K": 4.8, "100 K": 9.4, "200 K": 14.9, "298 K": 18.1, "600 K": 22.4, "1000 K": 23.9}, "isochoric_specific_heat_at_298_K_J_per_g_K": 0.306, "mean_on_site_force_constant_N_per_m": {"Ba": 131, "Bi": 185, "P": 958, "O": 275}, "rms_displacement_along_one_axis_at_298_K_Å": {"Ba": 0.093, "Bi": 0.096, "P": 0.082, "O": 0.109}, "rms_displacement_along_one_axis_at_0_K_Å": {"Ba": 0.037, "Bi": 0.034, "P": 0.042, "O": 0.062}, "rms_displacement_by_axis_at_298_K_Å": {"Ba": {"a": 0.087, "b": 0.098, "c": 0.099}, "Bi": {"a": 0.089, "b": 0.089, "c": 0.102}, "P": {"a": 0.079, "b": 0.082, "c": 0.083}, "O": {"a": 0.108, "b": 0.11, "c": 0.106}}}, "ground_state": {"method": "r²SCAN", "program": "dft", "energy_above_hull_meV_per_atom": 0, "magnetic_order": "none"}, "notes_on_the_results": {"notes": ["The zone's boundary is listed only where a wave doubles the cell. The softest mode there has 89% of its kinetic energy on Bi. Bi moves furthest.", "The remaining notes are on the crystal's structure and ground state.", "Without spin–orbit coupling, a wide gap in r²SCAN of an oxide of Bi is typically within about 10% of the measured edge of absorption."]}, "run_times": {"this_property": ["r²SCAN single point, 433 runs: from 11 s (31 atoms, 32 k-points) to 57 s (62 atoms, 16 k-points) on 16 vCPUs, summing to 3.7 h.", "r²SCAN DFPT permittivity and Born charges with their ground state (31 atoms, 24 k-points, further k-points of its own for the field's response): 29 s on 16 vCPUs (AMD EPYC).", "phonopy, phonon spectrum and thermal properties from given force constants (31 atoms): 15 s on 4 vCPUs (AMD EPYC).", "phonopy, phonon density of states from given force constants (31 atoms): 6 s on 4 vCPUs (AMD EPYC).", "phonopy, phonon dispersion from given force constants (31 atoms): 2 s on 4 vCPUs (AMD EPYC).", "Together these used 60 vCPU-hours."]}}